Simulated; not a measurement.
{"formula": "Al3BC3", "space_group": "P6_3cm", "property": "point defect", "of": {"defect": "B on Al's site", "site": ["Al", "4b", "1/3", "2/3", 0.0288]}, "method": {"name": "HSE06 supercell at one k-point, with the atoms held where r²SCAN left them after a search in PBEsol, and corrected for its size", "program": "VASP 6.6.1, with our DFT code for the band gap and the permittivities, and pydefect 0.10.1 for the correction"}, "notes": ["An electron that might trap itself beside it wasn't sought. Only the nearest neighbours are listed, so longer bonds may be left out.", "The remaining notes are on the crystal's structure and ground state.", "The gap in r²SCAN is typically 20 to 30% too narrow, by our tests."], "caution": "Some of these results are doubtful; see the notes after them.", "values": {"host_band_gap_eV": 2.58, "stable_charges": [0], "transition_levels": []}, "structure": {"cell": {"a": 5.901, "c": 15.854}, "sites": [["Al", "2a", 0, 0, 0], ["Al", "4b", "1/3", "2/3", 0.0288], ["Al", "6c", 0.3201, 0, 0.1442], ["Al", "6c", 0.3474, 0, 0.8894], ["B", "2a", 0, 0, 0.2767], ["B", "4b", "1/3", "2/3", 0.2608], ["C", "2a", 0, 0, 0.186], ["C", "2a", 0, 0, 0.3665], ["C", "4b", "1/3", "2/3", 0.1702], ["C", "4b", "1/3", "2/3", 0.3512], ["C", "6c", 0.3331, 0, 0.0169]], "relaxed_in": "r²SCAN", "starting_structure": "a calculated one from the Alexandria database"}, "ground_state": {"method": "r²SCAN", "program": "our DFT code", "energy_above_hull_meV_per_atom": 0, "magnetic_order": "none"}, "notes_on_the_results": {"notes": ["Charges from +2 to −2 were calculated, in a supercell of 126 atoms whose images lie 10.2 Å apart. There, at one mean-value k-point, away from Γ, VASP relaxed 17 defect structures with PBEsol, and then, with r²SCAN, the best at each charge that the defect held. A relaxation stops, often at its first step in the second functional, once it is predicted to gain under 4 meV more in the first or 8 meV in the second, and that gain is counted. One that runs out of steps may have up to 50 meV left. The size correction (after Kumagai and Oba) uses a static permittivity of 8.8 to 16.7 by axis. Of three sites it is on the one that is lowest at a charge of 0, by 0.32 and 0.53 eV in PBEsol. Its other charges were started only there, and on another site its levels may differ. Of the four sites that Al has, only three were calculated.", "VASP then ran HSE06 on two of the defect's structures and on the perfect cell, with the atoms held. Those are the states that were stable in r²SCAN or might become so, and the hybrid hasn't tested any other charge. The valence-band top is the perfect cell's highest level, moved by r²SCAN's step from its k-point to the true top, and the gap of 2.6 eV is HSE06's by our DFT code.", "The defect is neutral at every Fermi level, with no level found in the gap. No positive state was found to be stable in the gap (though the crossing (+1/0) lies only 0.20 eV inside the valence band). No negative state was found to be stable in the gap.", "Counting from the valence-band top, the study from r²SCAN's energies, in the same gap, has no level in the gap.", "At a charge of 0, it has 3 C at 1.69 Å, where Al had 4 C at 1.98 to 2.24 Å (of which 1 C is now 2.68 Å away).", "HSE06 often makes so wide a gap too narrow, by a few tenths of an eV or, in the widest, by over 2 eV, so levels may lie further from one edge or both than is given, and one just inside the true gap may be missed."], "on_the_method": {"known_error": "This sort of defect wasn't checked systematically, but donors' levels deeper than 0.1 eV were 0.3 eV from measured ones on average, and anion vacancies' 0.5 eV."}}, "run_times": {"this_property": ["Our DFT code, r²SCAN single point (42 atoms, 32 k-points): 20 s on 4 vCPUs (Intel Xeon).", "Our DFT code, HSE06 single point with band energies (42 atoms, 32 k-points, bands at 1 k-point): 2.8 min on 16 vCPUs (Intel Xeon).", "Our DFT code, r²SCAN single point with band energies (42 atoms, 50 k-points, bands at 4 k-points): 18 s on 16 vCPUs (Intel Xeon).", "Our DFT code, r²SCAN DFPT Γ-point phonons, permittivity and Born charges with their ground state (42 atoms, 50 k-points, further k-points of its own for the field's response): 4.0 min on 16 vCPUs (Intel Xeon).", "pydefect, finite-size charge corrections, 18 runs: 2 to 6 s each on 4 vCPUs (AMD EPYC), summing to 69 s.", "Its runs, timed or not, include those on the perfect crystal, and the semilocal search for the defect's structures."]}}